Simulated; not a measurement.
{"formula": "LiMgWF6", "space_group": "P-31c", "property": "band gap", "method": {"name": "HSE06, without phonons or spin–orbit coupling", "program": "dft", "known_error": "In our one test on a magnet of a 4d or 5d metal HSE06's gap was about 2 eV wider than the measured one, and in 44 magnetic insulators of 3d metals it missed by 0.7 eV on average."}, "notes": ["Excitations within a partly filled d shell can absorb light far below this gap.", "Spin–orbit coupling, which is left out, may change this gap.", "An atomic sphere holds only a third to three quarters of a 4d or 5d ion's spin.", "The remaining notes are on the crystal's structure and ground state.", "The gap in r²SCAN+U may be too narrow, but a U on Mo or W can also open a gap in a crystal that is really a metal.", "The magnetic orders were compared without spin–orbit coupling, which is strong on W, and can change which is lowest.", "r²SCAN+U can choose the wrong magnetic order, or give one to a crystal that really has none."], "caution": "The crystal's structure or ground state is in some doubt; see the notes after the results.", "values": {"band_gap_eV": 3.89, "gap_type": "direct", "valence_top_at": "Γ", "conduction_bottom_at": "Γ", "least_direct_gap_eV": 3.89, "band_gap_with_spin_orbit_eV": null, "sizes_of_the_largest_moments_within_atomic_spheres_μB": {"W": 1.51}}, "structure": {"cell": {"a": 5.325, "c": 8.556}, "sites": [["Li", "2b", 0, 0, 0], ["Mg", "2c", "1/3", "2/3", 0.25], ["W", "2d", "2/3", "1/3", 0.25], ["F", "12i", -0.0133, 0.3317, 0.631]], "relaxed_in": "r²SCAN+U (U = 3 eV on W)", "starting_structure": "a guess, made by putting other elements into a known structure and scaling its cell"}, "ground_state": {"method": "r²SCAN+U", "program": "dft", "energy_above_hull_meV_per_atom": 85, "band_gap_eV": 4.25, "band_gap_with_spin_orbit_eV": 4.14, "magnetic_order": "antiferromagnetic"}, "notes_on_the_results": {"notes": ["The valence bands are as high at A, to within 0.01 eV.", "HSE06 with spin–orbit coupling isn't set up here for magnets. The change that the coupling makes in r²SCAN+U would leave a gap of 3.77 eV, but what it does to this partly filled shell there needn't hold in HSE06.", "The remaining notes are on the crystal's structure and ground state.", "The crystal's relaxation moved far from the starting structure.", "The lowest calculated mixture of competing phases rests on the fitted energy of W, with which that metal's compounds are usually off by 0.1 eV for each of its atoms, and seldom by over 0.3. Alloys and other metal-rich compounds of W are left out in r²SCAN+U, and one of them might lower the mixture."]}, "run_times": {"this_property": ["HSE06 single point, 2 runs (18 atoms, 24 k-points, spin-polarised): 17 to 23 s each on 16 vCPUs (Intel Xeon).", "PBEsol+U single point (18 atoms, 18 k-points, spin-polarised): 12 s on 4 vCPUs (Intel Xeon).", "Together these used 11 vCPU-minutes."]}}